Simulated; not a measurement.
{"formula": "V2O5", "space_group": "Pmmn", "property": "point defect", "of": {"defect": "Cl on O's site", "site": ["O", "4e", 0.25, 0.1032, 0.4852]}, "method": {"name": "HSE06 supercell at one k-point, with the atoms relaxed from where r²SCAN+rVV10 left them after a search in PBEsol, and corrected for its size, with r²SCAN+rVV10's changes of energy in a larger supercell of 224 atoms", "program": "VASP 6.6.1, with our DFT code for the band gap and the permittivities, and pydefect 0.10.1 for the correction", "known_error": "Twenty donors' levels were 0.13 eV from measured ones on average, but the eight deeper than 0.1 eV were 0.3 off and the worst 1.2; those tests had no larger supercell and no relaxation in the hybrid."}, "notes": ["Only the nearest neighbours are listed, so longer bonds may be left out. An element's sites are numbered in the order in which the structure lists them.", "In such a compound of V, HSE06's gap may be too wide as well as too narrow, and the levels' depths err with it.", "The remaining notes are on the crystal's structure and ground state.", "A real form can lie above another if it is made at high pressure or temperature. DFT can also misrank two forms, as r²SCAN puts rutile above anatase, and hcp Co above bcc.", "In our tests on thirteen oxides of pentavalent V, the gap in r²SCAN was from 13% narrower than the measured one to 30% wider, and more often wider."], "caution": "Some of these results are doubtful; see the notes after them.", "structure": {"origin_choice": 2, "cell": {"a": 3.535, "b": 11.564, "c": 4.222}, "sites": [["V", "4e", 0.25, 0.1018, 0.1118], ["O", "2a", 0.25, 0.25, 1.0064], ["O", "4e", 0.25, 0.1032, 0.4852], ["O", "4e", 0.25, 0.5687, 0.9962]], "relaxed_in": "r²SCAN+rVV10", "starting_structure": "a calculated one from the Materials Project"}, "values": {"host_band_gap_eV": 3.37, "stable_charges": [1, 0], "further_charges_may_be_stable": true, "transition_levels": [{"charges": "+1/0", "above_valence_band_eV": 2.15, "below_conduction_band_eV": 1.23}], "capture_of_a_carrier": {"charge_before": 0, "captures": "hole", "zero_phonon_line_eV": 2.15, "relaxation_energy_eV": 0.74, "mean_phonon_energy_meV": 93, "huang_rhys_factor": 8.0, "classical_barrier_to_nonradiative_capture_eV": 0.66, "emission_peak_if_radiative_eV": 1.4, "emission_width_at_300_K_eV": 0.64}}, "ground_state": {"method": "r²SCAN+rVV10", "program": "our DFT code", "energy_above_hull_meV_per_atom": 13, "magnetic_order": "none"}, "notes_on_the_results": {"notes": ["Charges from +1 to −1 were calculated, in a supercell of 112 atoms whose images lie 11.0 Å apart. There, at one mean-value k-point, away from Γ, VASP relaxed 31 defect structures with PBEsol, and then, with r²SCAN+rVV10, the best at each charge that the defect held. A relaxation stops, often at its first step in the second functional, once it is predicted to gain under 4 meV more in the first or 8 meV in the second, and that gain is counted. One that runs out of steps may have up to 50 meV left. The size correction (after Kumagai and Oba) uses a static permittivity of 5 to 27 by axis. Each of three sites of O had its own search through the charges. The numbers here are for the site O2, on which the defect costs least in r²SCAN+rVV10, to within 0.05 eV, at a charge of 0.", "VASP then relaxed the perfect cell and two of the defect's structures in HSE06, on the same lattice but without dispersion forces. The perfect cell's atoms moved by up to 0.03 Å, which gained 0.65 eV, and the defect's structures were given the same moves beforehand. The valence-band top is the perfect cell's highest level, moved by r²SCAN's step from its k-point to the true top. The gap of 3.37 eV is HSE06's by our DFT code on r²SCAN's structure, plus the 0.11 eV by which relaxing widened it at the cell's k-point.", "With r²SCAN+rVV10, VASP also relaxed the states that are stable or nearly so in a larger supercell, of 224 atoms whose images lie 14.3 Å apart, and corrected them likewise. That changed their energies by +0.02 eV at +1 and −0.02 eV at 0. HSE06 wasn't run in that cell, and its energies at those charges are given the same changes.", "As the Fermi level rises through the gap, the defect's charge goes from +1 to 0. (+1/0) lies 2.15 eV above the valence-band top and 1.23 eV below the conduction-band bottom. No negative state was found to be stable in the gap (but no starting structure put a second electron into the first one's distortion).", "Counting from the valence-band top, the study from r²SCAN+rVV10's energies, in HSE06's gap of 3.26 eV on r²SCAN's structure, has (+1/0) at 2.72 eV. That study's energy at a charge of 0 isn't plain r²SCAN's, whose self-interaction tends to spread a carrier. The trapped electron's energy is taken from its orbital, as calculated in the same structure without that carrier.", "At a charge of +1, it has 1 V at 2.11 Å, where O had 1 V at 1.55 Å, and lies 0.3 Å off the site. At a charge of 0, with one unpaired electron and 85% of the atoms' spin on one V, it has 1 V at 2.18 Å, where O had 1 V at 1.55 Å, and lies 0.3 Å off the site.", "The defect's own relaxation in HSE06 gained 0.04 eV at +1 and 0.04 eV at 0. With self-interaction taken out, the study in r²SCAN traps an electron 0.54 eV from the conduction-band bottom, at a charge of 0. Methods can differ by half an eV or more on such a carrier, even on one structure.", "At a charge of 0 the defect can capture a hole from the valence-band top, which frees 2.15 eV. The atoms then move, by 1.4 amu^½ Å in mass-weighted distance, and give 0.74 eV to phonons, so the emission peaks at 1.40 eV. Of that relaxation, 0.22 eV is the correction for the cell's size, mostly for the ions' polarisation beyond it. The motion and its forces are only those within the cell. By the forces that set off that motion, the phonons' mean energy is 93 meV, and so the Huang–Rhys factor is 8.0. That makes the band 0.62 eV wide at half its height in the cold, and 0.64 eV at 300 K. The two states' parabolas cross 0.66 eV up, which is the classical barrier to capture without light. Any error in HSE06's gap passes into these energies. Stiff modes rule the phonons' mean energy, so the Huang–Rhys factor is a lower bound. In our one test, HSE06 put the emission of C in GaN 0.6 eV too low.", "At a charge of −1 the extra electrons spread widely from each of the search's usual starting structures that settled in PBEsol, whose conduction band lies too low. So three distorted starting structures were relaxed again at a k-point where that band lies 0.09 eV higher. None gave a settled structure with those electrons localised in the gap. A DX centre isn't ruled out.", "The levels on the other sites are only for information, and are from r²SCAN+rVV10's energies in the first supercell, counted from HSE06's valence-band top. On O1 it costs 0.63 eV more in mid-gap, and has (+1/0) at 2.43 eV. On O3 it costs 1.11 eV more in mid-gap, and has (+1/0) at 2.47 eV.", "The remaining notes are on the crystal's structure and ground state.", "The crystal's relaxation moved far from the starting structure.", "The crystal lies 13 meV per atom above another structure of this formula, one from our own calculations in space group P4/n."]}, "run_times": {"this_property": ["Our DFT code, r²SCAN single point, 2 runs (14 atoms): 8 s (48 k-points) and 14 s (224 k-points) on 4 vCPUs (AMD EPYC).", "Our DFT code, r²SCAN single point with band energies (14 atoms, 48 k-points, bands at 97 k-points): 6 s on 16 vCPUs (AMD EPYC).", "Our DFT code, r²SCAN single point with band energies, 3 runs (14 atoms): from 8 s (48 k-points, bands at 8 k-points) to 13 s (120 k-points, bands at 4 k-points) on 4 vCPUs (AMD EPYC), summing to 31 s.", "Our DFT code, HSE06 single point with band energies (14 atoms, 64 k-points, bands at 3 k-points): 50 s on 16 vCPUs (AMD EPYC).", "Our DFT code, r²SCAN DFPT Γ-point phonons, permittivity and Born charges with their ground state (14 atoms, 100 k-points, further k-points of its own for the field's response): 26 s on 16 vCPUs (AMD EPYC).", "pydefect, finite-size charge corrections, 44 runs: 2 to 7 s each on 4 vCPUs, summing to 2.5 min.", "Its runs, timed or not, include those on the perfect crystal, and the semilocal search for the defect's structures."]}}